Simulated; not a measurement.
{"material": "amorphous Al₆₂Y₃₁La₇ oxide", "nominal_atomic_percent": {"Al": 24.8, "La": 2.8, "O": 60.0, "Y": 12.4}, "how_its_cells_were_made": "The learned potential PET-MAD-S 1.6 cooled 6 melts of about 100 atoms (starting temperature 3500 to 4400 K) at 77 to 98 K/ps, with its pressure corrected to DFT's, to 45% of their starting temperature, and then to 300 K in a few ps. VASP, in r²SCAN+rVV10 without spin, then relaxed each glass's atoms and volume at 0 K. Springs kept the hot anions from pairing. So fast a quench leaves more disorder than a real glass has, and the composition may really crystallise or unmix.", "cell": "Number 4 of 6. One cell's values scatter about the glass's.", "atoms_in_the_cell": {"Al": 25, "La": 2, "O": 60, "Y": 13}, "structure": {"method": "A learned potential's quench, last relaxed in r²SCAN+rVV10 by our DFT code.", "cubic_cell_side_angstrom": 10.654, "positions_angstrom": {"Al": [[0.89, 2.98, 4.36], [5.65, 8.27, 0.28], [5.62, 2.56, 10.26], [6.95, 1.67, 2.25], [7.62, 6.39, 6.19], [3.23, 9.04, 1.67], [9.64, 9.27, 7.98], [0.08, 1.41, 8.51], [10.05, 1.44, 2.02], [1.65, 9.83, 6.92], [2.19, 4.29, 6.37], [9.71, 3.89, 6.89], [1.1, 4.71, 8.95], [2.83, 2.5, 9.23], [6.97, 2.01, 7.24], [3.31, 1.7, 6.25], [6.33, 4.96, 0.68], [8.6, 7.95, 1.65], [6.83, 9.69, 6.91], [2.09, 5.75, 3.38], [0.99, 3.8, 1.33], [0.45, 7.14, 1.86], [8.38, 8.4, 4.52], [4.92, 7.74, 6.57], [2.9, 7.51, 8.7]], "La": [[8.57, 4.84, 3.38], [5.03, 4.75, 7.81]], "O": [[9.67, 1.1, 9.88], [4.87, 8.64, 1.93], [3.06, 10.22, 0.41], [4.17, 7.82, 9.88], [9.92, 3.53, 5.1], [9.44, 6.4, 1.66], [6.23, 3.35, 6.46], [0.84, 0.61, 1.53], [6.48, 4.77, 2.43], [1.91, 3.58, 10.52], [5.33, 1.02, 2.51], [4.06, 1.82, 10.43], [3.71, 5.74, 2.83], [2.85, 10.09, 3.08], [5.2, 9.31, 7.39], [10.26, 5.11, 9.85], [2.61, 3.95, 8.16], [2.97, 10.65, 6.18], [6.69, 2.04, 8.97], [3.98, 1.84, 7.88], [1.46, 4.83, 4.7], [8.03, 9.95, 8.11], [7.47, 2.51, 3.72], [0.69, 5.08, 7.11], [6.74, 5.61, 4.82], [1.8, 3.03, 2.73], [9.98, 3.16, 1.47], [1.77, 2.57, 5.88], [4.79, 8.16, 4.86], [9.73, 7.67, 7.4], [4.24, 1.82, 4.78], [3.86, 4.45, 5.83], [7.54, 8.07, 3.03], [9.28, 9.86, 4.55], [1.08, 8.85, 5.64], [2.13, 9.09, 8.47], [7.57, 8.17, 0.25], [8.42, 0.72, 1.81], [2.03, 6.21, 9.45], [9.82, 8.89, 9.7], [10.6, 3.15, 8.36], [0.06, 10.61, 7.43], [1.71, 1.11, 9.14], [6.2, 6.66, 7.29], [5.84, 9.96, 10.26], [8.57, 5.23, 7.23], [4.96, 4.25, 10.36], [10.62, 1.44, 3.77], [10.18, 8.78, 1.86], [1.07, 7.23, 3.57], [7.57, 5.04, 10.11], [6.77, 0.6, 6.09], [7.34, 8.35, 5.9], [3.49, 6.92, 7.18], [9.07, 6.77, 4.88], [5.58, 6.53, 0.85], [1.29, 5.47, 1.76], [6.9, 2.7, 0.8], [8.71, 2.29, 7.05], [1.94, 7.95, 1.14]], "Y": [[5.58, 6.88, 3.21], [8.89, 6.61, 9.27], [8.9, 3.31, 10.06], [0.66, 9.72, 3.66], [0.37, 6.84, 5.8], [0.92, 9.89, 10.53], [3.13, 1.34, 1.79], [4.64, 10.34, 4.36], [3.39, 5.92, 0.53], [4.1, 10.44, 9.07], [8.79, 1.34, 5.05], [5.44, 3.65, 4.49], [7.96, 10.36, 10.29]]}}, "density": {"method": "The volume that VASP's r²SCAN+rVV10 gave after the learned potential's quench.", "known_error": "It was 4% from the measured density (root mean square) in 45 oxide glasses and dense films.", "g_per_cm3": 4.21}, "thermal_conductivity": {"method": "Calculated by the harmonic theory of Allen and Feldman, in r²SCAN+rVV10 without spin, by our plane-wave PAW DFT code. That relaxed the cell's atoms again at its volume, to 0.003 eV/Å, and found its force constants by perturbation theory, at 500 eV and Γ. They were interpolated to 4×4×4 wavevectors, with the long-ranged forces of the Born charges. A mode's diffusivity sums its couplings to the others by the heat flux, and we gave that sum's delta function a Gaussian's standard deviation of 1.3 meV, which is four spacings of the lower half of the modes. The modes have Bose–Einstein statistics, and the structure is frozen at every temperature. Anharmonicity, the long free paths of sound waves, any electrons' heat and a film's interfaces are left out.", "known_error": "It usually reads low, and it failed its check on films. For about 55 bulk oxide glasses at room temperature, it gave a median 0.8 of the measured value, and 0.65 to 1.1 for eight in ten. About a quarter of those were measured as diffusivities, which we multiplied by our own heat capacities. For 19 oxide and nitride films the median was 0.8 too, but that range was 0.5 to 1.6, and it predicted the changes between one laboratory's films no better than assuming none. In–Zn and In–Ga–Zn oxides read 0.45 to 0.75, and no oxide of Hf or Zr could be checked. Other temperatures are nearly unchecked, and the cold values can be much lower still, as Si₃N₄'s was at 100 K.", "at_300_k_w_per_m_k": 1.02, "along_x_y_and_z_at_300_k_w_per_m_k": [1.02, 1.01, 1.03], "by_temperature_w_per_m_k": {"100 K": 0.451, "150 K": 0.663, "200 K": 0.821, "250 K": 0.936, "300 K": 1.02, "400 K": 1.13, "500 K": 1.19, "600 K": 1.22}}, "dielectric_response": {"method": "Perturbation theory in r²SCAN+rVV10 by our DFT code, on a shifted 2×2×2 mesh, with the ions' part from the harmonic modes at Γ. One soft mode can dominate that part in a cell.", "known_error": "These weren't themselves checked against measurements. In 356 oxide cells both constants were a median 2% above those of a method in VASP, whose static constant erred by about 25% against measured oxides. That one was 1.6 to 1.8 times too high for five of nine films with much La or Zr, and only 0.4 to 0.6 of the four highest measured constants, those of Nb₂O₅, SrTa₂O₆, LaLuO₃ and a bismuth borate.", "electronic_dielectric_constant": 3.33, "static_dielectric_constant": 13.2, "mean_born_charges_e": {"Al": 2.72, "La": 3.88, "O": -2.06, "Y": 3.69}}, "run_times": ["r²SCAN+rVV10 relaxation, perturbation theory with a field and Allen–Feldman sums in our DFT code (100 atoms): 464 s on 16 vCPUs (AMD EPYC)."]}